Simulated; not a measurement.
{"material": "amorphous SiO₂/largely crystalline HfO₂ with an oxide layer of Be, at 10.9×10¹⁴ cations/cm²", "family": "thinner and thicker dipole layers between amorphous silica and largely crystalline hafnia", "design": {"dopant": "Be", "codopant": null, "share": 50, "cations": 12}, "added_cations_1e14_per_cm2": {"Be": 10.88}, "method": "Learned potentials made this structure. NEP89 quenched the two films, and PET-MAD relaxed them, and then, with every mass set to 25 u, melted the middle of the stack at 5000 K, held it at 3200 K for 4.5 ps, cooled it to 1400 K in 9 ps and then to 100 K, and relaxed it. r²SCAN at 500 eV (PAW, Γ point, dipole correction) then relaxed it for up to 12 steps, towards 0.12 eV/Å. Atoms tagged 0 stayed where the potentials put them, and those tagged 2 moved as one body. The undoped stacks' and crystalline oxides' values were calculated beforehand in the DFT code, with the same PAW files. A threshold shift is the vacuum step of a blank, which is the same stack with a layer of HfO₂, less this stack's. The blank's layer has as many cations as this one. What HSE06 adds to the blank is taken from a blank with eight. No cell was tested for whether bonds still join the silica to the hafnia.", "check_against_measurements": "At this dose the method failed its check. With La, Al and Y, mean shifts from the blank were 0.37 V off, where predicting no shift gives 0.29, though the three came out in the measured order. From the stack with no layer, which wasn't the check's zero, they were 0.20 V off. The measured values were interpolated or scaled from other doses, and the other elements and quantities are unchecked at this one. No measured shift was compared for Be.", "limits": "There is no silicon channel, gate metal or fixed charge, and the layer was put at the interface by hand. The potentials have no explicit long-range electrostatics. PET-MAD's energies favour large dipoles more than r²SCAN's do, so it probably exaggerates differences between layers. The slab's free faces can set its gap. The melt's height is fixed by an assumed volume for each oxide, which the added thickness mostly repeats.", "note": "This is one small glass. Its step scatters from glass to glass by 0.6 to 1.2 V, depending on the layer, so only the mean of many is a prediction. A state's shares are as the DFT code divides it among the atoms, and another division would give other shares.", "zero_of_the_shifts": "The blank only adds HfO₂ to HfO₂, which should shift nothing, yet its vacuum step lies 0.41 ± 0.05 V from that of the stack with no layer, for an unknown cause. So the zero of these shifts is unsure by about that much, and those from the blank were mostly more negative than the measured ones. This layer's mean shift is negative from the blank and positive from the stack with no layer, so the calculation doesn't show which way it moves a threshold.", "threshold_shift_of_all_cells_V": {"mean": -0.054, "standard_error": 0.084, "cells": 128, "mean_from_the_stack_with_no_layer": 0.356}, "r2SCAN": {"vacuum_step_hafnia_less_silica_eV": -1.974, "slab_gap_eV": 3.389, "highest_filled_state_shares": {"Si": 0.02, "O": 0.93, "Hf": 0.0, "Be": 0.04}, "lowest_empty_state_shares": {"Si": 0.0, "O": 0.4, "Hf": 0.58, "Be": 0.01}, "threshold_shift_V": 0.36, "largest_force_left_eV_per_angstrom": 0.048, "dopants": {"Be": {"effective_coordination_number": 3.12, "oxygen_bond_angstrom": 1.574, "share_of_its_oxygens_on_Si": 0.43, "share_of_its_oxygens_on_Hf": 0.64}}, "Si_O_Si_bridges": 41, "oxygens_on_one_Si": 14, "O_O_bonds": 0}, "structure_from_the_learned_potentials": {"cell_angstrom": [10.5, 10.5, 27.0], "elements": "Si O Si O O Si Si O Si O O O O Si O Si O O O O Si O Si O O Si Si Si O O O O Si O O Si O O O Si O O O Si O Si O O O O O O O Si Si O O O O O O O Si Si Si O Si O O Si O O Hf Hf Hf Hf Hf O O O Hf Hf O Hf Hf O O O O O O Hf O O O O O O Hf Hf O Hf O O O O O O Hf O O O Hf O Hf O Hf Hf O O O O O Hf O Hf O O O O O Hf Hf O Hf Hf O O O O O O O O O Be Be O O Be Be O Be Be O Be Be O Be O O O O Be O O Be Be", "tags": "111100101001000000000101111000010101001010100010101100110001111111110011222122222111221121121212111112121112121222121121221212121221122121112122111111111111111111111111", "positions_angstrom": [[7.634, 4.97, 8.711], [2.048, 0.973, 11.54], [0.825, 10.366, 11.704], [1.381, 9.017, 12.418], [0.617, 8.298, 5.496], [5.634, 7.336, 8.176], [5.868, 1.704, 12.766], [6.863, 6.361, 8.626], [1.85, 7.569, 12.948], [8.092, 10.269, 7.572], [0.619, 5.64, 5.631], [4.889, 8.077, 9.374], [3.835, 1.949, 5.005], [0.667, 4.243, 6.461], [4.625, 6.351, 7.35], [8.202, 0.136, 5.977], [4.425, 3.103, 7.247], [7.179, 9.641, 5.165], [0.771, 4.534, 8.06], [8.822, 2.155, 8.206], [4.677, 1.736, 8.085], [6.913, 2.687, 12.073], [8.435, 2.931, 6.839], [2.2, 8.853, 9.553], [8.754, 6.502, 11.266], [3.635, 5.692, 10.975], [3.567, 1.024, 10.968], [1.352, 7.004, 6.091], [7.817, 1.752, 5.854], [5.42, 7.312, 5.004], [9.778, 3.491, 6.139], [9.94, 8.098, 9.317], [3.579, 0.453, 5.648], [4.419, 1.816, 12.086], [2.006, 3.444, 6.029], [5.043, 9.532, 12.477], [9.753, 10.49, 5.497], [1.272, 7.04, 7.725], [3.002, 5.747, 9.443], [5.799, 8.831, 5.57], [4.179, 9.951, 11.07], [2.869, 7.014, 5.543], [4.007, 9.636, 13.698], [7.788, 0.97, 8.62], [6.238, 1.427, 8.409], [0.658, 9.84, 5.993], [9.114, 5.564, 8.852], [2.009, 0.063, 5.439], [0.671, 6.066, 10.194], [0.725, 9.852, 7.602], [7.836, 1.087, 10.233], [9.384, 2.901, 11.236], [3.978, 0.544, 7.226], [3.627, 3.347, 5.851], [0.482, 5.085, 13.431], [0.193, 10.268, 10.234], [5.976, 8.555, 7.163], [4.214, 4.76, 5.252], [7.401, 4.099, 7.362], [3.319, 4.258, 11.546], [8.465, 1.855, 14.202], [3.847, 1.649, 9.516], [9.664, 6.622, 9.966], [1.503, 5.802, 8.837], [7.887, 2.66, 10.759], [3.023, 6.914, 12.036], [0.685, 9.168, 9.097], [0.564, 6.576, 12.875], [4.566, 9.791, 5.087], [4.319, 6.324, 5.747], [7.304, 3.897, 9.892], [5.211, 5.899, 10.977], [6.762, 4.691, 20.464], [9.349, 2.938, 21.563], [4.099, 9.94, 21.556], [3.234, 6.381, 17.963], [9.352, 9.937, 21.56], [8.202, 1.191, 21.988], [5.353, 6.438, 19.98], [2.631, 6.44, 20.175], [1.515, 4.691, 20.467], [5.78, 4.75, 16.765], [1.847, 4.626, 18.417], [8.568, 3.011, 18.04], [9.348, 6.436, 21.562], [5.393, 4.693, 21.939], [4.45, 8.065, 17.706], [7.178, 4.656, 18.374], [0.143, 8.192, 21.929], [1.916, 8.368, 18.232], [8.23, 8.636, 13.795], [1.516, 8.191, 20.459], [5.711, 4.651, 14.724], [8.201, 4.691, 21.991], [1.948, 1.076, 18.306], [0.142, 4.686, 21.937], [7.043, 6.37, 16.525], [10.41, 9.966, 15.626], [0.956, 1.204, 16.415], [10.035, 2.474, 13.042], [9.689, 4.785, 17.636], [6.764, 8.185, 20.461], [2.145, 2.894, 16.498], [2.628, 2.942, 20.179], [4.453, 1.18, 18.119], [4.747, 2.955, 16.421], [7.039, 6.23, 13.026], [0.104, 2.933, 19.981], [3.334, 2.934, 18.059], [7.883, 6.436, 20.169], [1.469, 6.338, 16.786], [5.35, 2.948, 19.979], [6.766, 1.19, 20.461], [2.628, 9.941, 20.167], [0.92, 8.3, 16.399], [5.392, 1.192, 21.928], [5.998, 1.272, 16.745], [3.459, 9.912, 18.03], [8.202, 8.183, 21.988], [4.384, 4.721, 18.278], [7.878, 2.942, 20.174], [2.952, 8.194, 21.986], [7.322, 3.063, 16.313], [4.099, 2.942, 21.565], [4.841, 10.05, 16.263], [1.513, 1.19, 20.461], [7.296, 10.201, 15.98], [2.952, 1.189, 21.987], [3.822, 5.86, 16.125], [0.101, 9.942, 19.975], [5.393, 8.191, 21.932], [8.758, 10.266, 14.544], [6.208, 8.394, 16.536], [2.952, 4.694, 21.996], [4.101, 6.441, 21.565], [8.42, 6.497, 17.984], [5.351, 9.936, 19.972], [6.251, 0.138, 12.709], [0.823, 2.178, 14.641], [7.17, 8.12, 18.322], [0.108, 6.436, 19.982], [5.894, 7.569, 14.73], [0.142, 1.185, 21.935], [7.875, 9.938, 20.179], [5.905, 8.21, 12.233], [2.366, 6.058, 15.403], [8.463, 5.774, 12.556], [3.291, 3.29, 14.105], [10.194, 0.452, 12.748], [4.694, 3.371, 14.729], [7.333, 2.706, 14.797], [9.69, 7.651, 17.009], [3.672, 8.79, 9.822], [2.72, 3.646, 12.722], [5.858, 2.136, 14.358], [1.984, 3.327, 14.975], [6.108, 6.726, 11.768], [9.383, 4.711, 13.443], [3.706, 9.836, 15.156], [2.061, 7.568, 14.629], [7.134, 1.454, 18.326], [9.807, 1.794, 17.209], [2.421, 9.991, 16.171], [6.939, 7.864, 13.496], [1.092, 3.807, 12.609], [1.393, 4.923, 14.784], [0.691, 5.125, 17.503], [6.107, 6.048, 14.27]]}, "structure_after_r2SCAN": {"cell_angstrom": [10.5, 10.5, 27.0], "elements": "Si O Si O O Si Si O Si O O O O Si O Si O O O O Si O Si O O Si Si Si O O O O Si O O Si O O O Si O O O Si O Si O O O O O O O Si Si O O O O O O O Si Si Si O Si O O Si O O Hf Hf Hf Hf Hf O O O Hf Hf O Hf Hf O O O O O O Hf O O O O O O Hf Hf O Hf O O O O O O Hf O O O Hf O Hf O Hf Hf O O O O O Hf O Hf O O O O O Hf Hf O Hf Hf O O O O O O O O O Be Be O O Be Be O Be Be O Be Be O Be O O O O Be O O Be Be", "tags": "111100101001000000000101111000010101001010100010101100110001111111110011222122222111221121121212111112121112121222121121221212121221122121112122111111111111111111111111", "positions_angstrom": [[7.655, 4.986, 8.694], [2.066, 1.062, 11.528], [0.85, 10.452, 11.693], [1.43, 9.129, 12.423], [0.617, 8.298, 5.496], [5.634, 7.336, 8.176], [5.886, 1.804, 12.78], [6.863, 6.361, 8.626], [1.917, 7.684, 12.929], [8.092, 10.269, 7.572], [0.619, 5.64, 5.631], [4.887, 8.097, 9.368], [3.835, 1.949, 5.005], [0.667, 4.243, 6.461], [4.625, 6.351, 7.35], [8.202, 0.136, 5.977], [4.425, 3.103, 7.247], [7.179, 9.641, 5.165], [0.771, 4.534, 8.06], [8.822, 2.155, 8.206], [4.677, 1.736, 8.085], [6.943, 2.739, 12.052], [8.435, 2.931, 6.839], [2.213, 8.897, 9.568], [8.767, 6.555, 11.229], [3.695, 5.789, 10.964], [3.593, 1.088, 10.98], [1.352, 7.004, 6.091], [7.817, 1.752, 5.854], [5.42, 7.312, 5.004], [9.778, 3.491, 6.139], [9.964, 8.139, 9.316], [3.579, 0.453, 5.648], [4.427, 1.893, 12.11], [2.006, 3.444, 6.029], [5.078, 9.615, 12.485], [9.753, 10.49, 5.497], [1.272, 7.04, 7.725], [3.016, 5.788, 9.452], [5.799, 8.831, 5.57], [4.213, 10.021, 11.083], [2.869, 7.014, 5.543], [4.035, 9.696, 13.701], [7.788, 0.97, 8.62], [6.238, 1.427, 8.409], [0.658, 9.84, 5.993], [9.127, 5.607, 8.81], [2.009, 0.063, 5.439], [0.674, 6.077, 10.182], [0.725, 9.852, 7.602], [7.85, 1.103, 10.237], [9.422, 2.934, 11.224], [3.978, 0.544, 7.226], [3.627, 3.347, 5.851], [0.545, 5.209, 13.414], [0.207, 10.319, 10.234], [5.976, 8.555, 7.163], [4.214, 4.76, 5.252], [7.401, 4.099, 7.362], [3.411, 4.364, 11.57], [8.541, 2.018, 14.191], [3.864, 1.687, 9.522], [9.68, 6.655, 9.93], [1.516, 5.805, 8.832], [7.924, 2.683, 10.742], [3.082, 7.037, 12.003], [0.702, 9.207, 9.104], [0.626, 6.694, 12.848], [4.566, 9.791, 5.087], [4.319, 6.324, 5.747], [7.347, 3.925, 9.887], [5.27, 6.007, 10.981], [6.887, 4.87, 20.446], [9.475, 3.116, 21.545], [4.224, 10.119, 21.538], [3.304, 6.558, 17.931], [9.477, 10.116, 21.542], [8.328, 1.37, 21.97], [5.478, 6.617, 19.962], [2.756, 6.618, 20.158], [1.641, 4.869, 20.449], [5.852, 4.927, 16.762], [1.926, 4.801, 18.402], [8.646, 3.188, 18.002], [9.474, 6.615, 21.544], [5.518, 4.872, 21.921], [4.543, 8.233, 17.677], [7.257, 4.833, 18.358], [0.268, 8.371, 21.911], [2.006, 8.53, 18.218], [8.316, 8.779, 13.788], [1.641, 8.37, 20.441], [5.778, 4.82, 14.723], [8.326, 4.869, 21.973], [2.035, 1.241, 18.288], [0.267, 4.865, 21.919], [7.124, 6.54, 16.502], [10.474, 10.127, 15.623], [1.03, 1.356, 16.399], [10.113, 2.591, 13.021], [9.771, 4.958, 17.627], [6.89, 8.364, 20.443], [2.21, 3.06, 16.491], [2.754, 3.121, 20.161], [4.541, 1.351, 18.102], [4.827, 3.139, 16.422], [7.119, 6.366, 13.036], [0.229, 3.111, 19.963], [3.412, 3.11, 18.031], [8.008, 6.615, 20.151], [1.53, 6.5, 16.768], [5.475, 3.127, 19.962], [6.891, 1.369, 20.443], [2.754, 10.12, 20.15], [0.992, 8.457, 16.374], [5.517, 1.371, 21.91], [6.083, 1.443, 16.723], [3.547, 10.086, 18.007], [8.328, 8.362, 21.97], [4.461, 4.905, 18.28], [8.003, 3.121, 20.156], [3.077, 8.373, 21.968], [7.405, 3.241, 16.284], [4.224, 3.121, 21.548], [4.916, 10.225, 16.236], [1.638, 1.369, 20.444], [7.376, 10.373, 15.959], [3.077, 1.368, 21.969], [3.879, 6.023, 16.107], [0.226, 10.12, 19.957], [5.518, 8.37, 21.914], [8.841, 10.418, 14.512], [6.3, 8.576, 16.509], [3.077, 4.872, 21.978], [4.226, 6.62, 21.547], [8.497, 6.67, 17.955], [5.477, 10.115, 19.955], [6.263, 0.237, 12.766], [0.914, 2.302, 14.624], [7.266, 8.298, 18.299], [0.233, 6.614, 19.964], [5.984, 7.739, 14.716], [0.268, 1.364, 21.917], [8.0, 10.116, 20.161], [5.988, 8.329, 12.208], [2.412, 6.207, 15.394], [8.523, 5.875, 12.548], [3.366, 3.436, 14.119], [10.241, 0.559, 12.753], [4.77, 3.541, 14.73], [7.406, 2.864, 14.772], [9.76, 7.815, 16.978], [3.686, 8.829, 9.817], [2.792, 3.756, 12.73], [5.924, 2.298, 14.357], [2.05, 3.469, 14.97], [6.185, 6.837, 11.754], [9.448, 4.83, 13.43], [3.77, 9.964, 15.154], [2.119, 7.689, 14.607], [7.226, 1.63, 18.303], [9.889, 1.97, 17.187], [2.494, 10.138, 16.154], [7.03, 8.008, 13.474], [1.162, 3.931, 12.598], [1.448, 5.058, 14.774], [0.77, 5.286, 17.484], [6.194, 6.212, 14.277]]}, "run_times": ["melt and quench of 2 cells with the learned potential PET-MAD, 64 runs (168 atoms): 2,757 to 4,748 s each on 4 vCPUs (AMD EPYC, Intel Xeon).", "r²SCAN relaxation, 128 runs (168 atoms): 110 to 756 s each on 16 vCPUs (AMD EPYC, Intel Xeon).", "HSE06 single point, 4 runs (168 atoms): 396 to 638 s each on 16 vCPUs (AMD EPYC, Intel Xeon)."]}